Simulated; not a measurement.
{"formula": "Cs2PdH2", "space_group": "Pnnm", "property": "band gap", "method": {"name": "HSE06, without phonons or spin–orbit coupling, but for the values that name the coupling", "program": "dft", "known_error": "In our tests on nine compounds of Pd, Pt or Ir without moments, none an oxide, fluoride or chloride, HSE06 missed the measured gap by 0.3 eV on average, either way."}, "notes": ["HSE06's band edges were sought on its k-mesh, at points where the ground state's bands lie at or near their edges, and where its own levels pointed to a narrower gap. So a place that symmetry doesn't fix is usually taken from those bands, and is only rough.", "Coordinates of k are in the reciprocal axes of the conventional cell."], "values": {"band_gap_eV": 2.3, "gap_type": "indirect", "valence_top_at": "Γ", "conduction_bottom_at": "near k = (0.33, 0, 0.33)", "least_direct_gap_eV": 2.35, "least_direct_gap_at": "near k = (0.33, 0, 0.33)", "band_gap_with_spin_orbit_eV": 2.28}, "structure": {"cell": {"a": 6.09, "b": 8.265, "c": 6.064}, "sites": [["Cs", "4g", 0.4515, 0.2522, 0], ["Pd", "2a", 0, 0, 0], ["H", "4g", 0.0569, 0.8017, 0]], "relaxed_in": "r²SCAN+rVV10", "starting_structure": "a calculated one from the Alexandria database"}, "ground_state": {"method": "r²SCAN+rVV10", "program": "dft", "energy_above_hull_meV_per_atom": 26, "band_gap_eV": 1.72, "magnetic_order": "none"}, "notes_on_the_results": {"notes": ["The gap with spin–orbit coupling is HSE06's, less the 0.02 eV that the coupling takes from the gap in r²SCAN on this structure.", "The remaining notes are on the crystal's structure and ground state.", "The crystal's relaxation began in space group P2_1/c with 10 atoms in the primitive cell, and ended within 0.03 Å of the higher symmetry of space group Pnnm.", "Started from a learned potential's guess instead, DFT relaxes the crystal into another form, with space group Pnnm and 31.42 Å³ per atom, which is 5 meV per atom lower.", "The crystal lies 26 meV per atom above another structure of this formula, one built by analogy with a form of Na₂PdH₂, in space group I4/mmm."]}, "run_times": {"this_property": ["HSE06 single point with band energies (10 atoms, 32 k-points, bands at 4 k-points): 16 s on 16 vCPUs (Intel Xeon).", "r²SCAN single point, 2 runs (10 atoms): 10 s (36 k-points) and 23 s (144 k-points) on 4 vCPUs (Intel Xeon).", "r²SCAN single point with band energies (10 atoms, 36 k-points, bands at 99 k-points): 7 s on 16 vCPUs (Intel Xeon).", "r²SCAN single point with band energies, 2 runs (10 atoms, 36 k-points): 13 s (bands at 10 k-points) and 15 s (bands at 34 k-points) on 4 vCPUs (Intel Xeon).", "r²SCAN+SOC single point with band energies (10 atoms, 36 k-points, with a search for the band edges over many further k-points): 7 s on 16 vCPUs (AMD EPYC).", "Together these used 12 vCPU-minutes.", "Of these, the runs added for a study of the band edges with spin–orbit coupling (methods run: r²SCAN, r²SCAN+SOC) used 7.8 vCPU-minutes.", "A calculation may also rest on runs that weren't added for it."]}}